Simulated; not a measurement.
{"formula": "KFeRhSe3", "space_group": "P-1", "property": "relaxed structure and formation energy", "method": {"name": "r²SCAN", "program": "dft", "known_error": "On compounds other than oxides and halides in our tests, it missed measured formation enthalpies by 0.06 eV per atom and volumes by 1.6% on average. Its competing phases and elements may have used any of our builds. Put on one zero, their energies agreed within 0.13 meV per atom in nine of ten, but about one magnetic run in fifty ended in another state."}, "notes": ["A learned potential took the relaxation's first steps, and DFT finished it. No distortion of lower symmetry was looked for, except any that an order of spins or orbitals brings, so the crystal may be unstable against one.", "The hull is built from a list of measured and predicted phases of these elements, in the same method. Most of those were relaxed by a learned potential and then loosely by DFT, which in a few left the potential's cell as it was.", "In our tests the cohesive energies of 22 transition metals missed by 0.4 eV per atom on average, and a compound carries its elements' errors in proportion.", "A label such as Se1 counts that element's sites, in the structure's order.", "Our list of phases has no other structure of this formula, so none was compared.", "A non-collinear magnetic order, of which none was calculated, may be lower.", "Its gap is called direct or indirect in the zone of the magnetic cell, which is twice as large as the crystal's primitive cell and folds its bands.", "r²SCAN's large moments can open a gap in a chalcogenide or pnictide of Fe, Co or Ni that is really a metal, as FeSe is, though a real gap may also be over twice as wide.", "r²SCAN can choose the wrong magnetic order, or give one to a crystal that really has none."], "caution": "Some of these results are doubtful; see the notes after them.", "structure": {"cell": {"a": 3.821, "b": 8.394, "c": 9.502, "alpha": 112.98, "beta": 91.46, "gamma": 90.77}, "sites": [["K", "2i", 0.245, 0.2767, 0.2545], ["Fe", "2i", 0.2835, 0.4135, 0.9029], ["Rh", "2i", 0.2348, 0.8289, 0.3473], ["Se", "2i", 0.2207, 0.7354, 0.0507], ["Se", "2i", 0.2567, 0.9686, 0.6299], ["Se", "2i", 0.2669, 0.3702, 0.6389]], "relaxed_in": "r²SCAN", "before_relaxation": {"source": "a calculated one from the Alexandria database", "space_group": "P2_1/m", "cell": {"a": 8.449, "b": 3.814, "c": 9.574, "beta": 113.41}, "sites": [["K", "2e", 0.2291, 0.25, 0.2542], ["Fe", "2e", 0.0795, 0.25, 0.5929], ["Rh", "2e", 0.6735, 0.25, 0.1549], ["Se", "2e", 0.129, 0.25, 0.8581], ["Se", "2e", 0.531, 0.25, 0.8712], ["Se", "2e", 0.7589, 0.25, 0.4477]]}}, "values": {"formation_energy_eV_per_atom": -0.754, "energy_above_hull_meV_per_atom": 17, "cohesive_energy_eV_per_atom": 3.84, "band_gap_eV": 0.41, "gap_is_direct": false, "least_direct_gap_eV": 0.59, "density_g_per_cm3": 5.15, "volume_Å3_per_atom": 23.36, "magnetic_order": "antiferromagnetic", "kind_of_order_is_decided_in_this_method": true, "net_moment_μB_per_formula_unit": 0.0, "dimensions_of_bonding": 3, "is_polar": false, "nearest_neighbours_Å": {"Fe–Se": 2.39, "Rh–Se": 2.47, "K–Se": 3.27}, "neighbours": {"K": "7 Se at 3.27 to 3.56 Å [1 more Se at 4.18 Å]", "Fe": "4 Se at 2.39 to 2.53 Å and 2 Fe at 2.44 and 2.90 Å [FeSe₄ tetrahedron, angles 105 to 121°]", "Rh": "6 Se at 2.47 to 2.61 Å [RhSe₆ octahedron, angles 82 to 99°]", "Se1": "3 Fe (1 at 2.41, 1 at 2.42 and 1 at 2.53 Å), 1 Rh at 2.61 Å and 2 K at 3.33 and 3.56 Å", "Se2": "3 Rh (1 at 2.47 and 2 at 2.51 Å) and 2 K at 3.29 and 3.30 Å", "Se3": "1 Fe at 2.39 Å, 2 Rh at 2.57 and 2.58 Å and 3 K (1 at 3.27, 1 at 3.40 and 1 at 3.42 Å)"}, "shortest_distances_of_other_pairs_Å": {"Fe–Rh": 3.1, "Rh–Rh": 3.71, "K–K": 3.82, "K–Fe": 3.91}, "lowest_mixture_of_other_formulas": [{"formula": "KFeSe2", "space_group": "C2/c", "share_of_atoms": 0.467, "formation_energy_eV_per_atom": -0.93, "structure_is_from": "the Materials Project"}, {"formula": "Rh3Se4", "space_group": "C2/m", "share_of_atoms": 0.35, "formation_energy_eV_per_atom": -0.495, "structure_is_by_analogy": true}, {"formula": "K3Fe2Se4", "space_group": "Pnma", "share_of_atoms": 0.15, "formation_energy_eV_per_atom": -1.036, "structure_is_from": "the Materials Project"}, {"formula": "FeRh", "space_group": "Pm-3m", "share_of_atoms": 0.033, "formation_energy_eV_per_atom": -0.235, "structure_is_from": "the Materials Project"}], "energy_above_that_mixture_meV_per_atom": 17}, "notes_on_the_results": {"notes": ["The crystal's relaxation began in space group P2_1/m with 12 atoms in the primitive cell, and didn't keep that symmetry.", "Through its 4 Se, Fe shares edges with 2 Fe and 2 Rh, and corners with 2 Fe (Fe–Se–Fe 105°) and 1 Rh. Through its 6 Se, Rh shares edges with 2 Fe and 4 Rh, and a corner with 1 Fe. That count leaves out K.", "The formation energy is relative to bcc K, ferromagnetic bcc Fe, fcc Rh and trigonal Se.", "Against the structure on which the magnetic orders were first compared, the lowest one's relaxation strains the crystal by up to 2.0% and shifts atoms by up to 0.14 Å."]}, "run_times": {"relaxation_and_ground_state": ["The learned potential PET-OMat, first guess at the structure, which DFT may not use (12 atoms): 13 s on 4 vCPUs (Intel Xeon).", "r²SCAN single point, 2 runs (12 atoms): 23 s (120 k-points, light settings) and 27 s (36 k-points, spin-polarised) on 4 vCPUs (Intel Xeon).", "r²SCAN single point, 14 runs (spin-polarised): from 14 s (12 atoms, 120 k-points, light settings) to 2.0 min (48 atoms, 45 k-points) on 16 vCPUs, summing to 11 min.", "r²SCAN relaxation, 3 runs (spin-polarised): from 39 s (12 atoms, 144 k-points, 6 steps) to 69 s (48 atoms, 18 k-points, 6 steps) on 16 vCPUs, summing to 2.9 min.", "r²SCAN single point, 4 runs (spin-polarised, light settings): from 19 s to 64 s (both of those: 24 atoms, 60 k-points) on 16 vCPUs, summing to 2.6 min.", "r²SCAN single point with band energies, 3 runs (24 atoms, 72 k-points, spin-polarised): from 94 s (bands at 45 k-points) to 2.2 min (bands at 155 k-points) on 16 vCPUs, summing to 5.5 min.", "Together these used 5.9 vCPU-hours."]}}